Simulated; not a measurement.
{"series": "Nb through openings in monolayer 1H-WS₂", "what_changes": "the opening", "about": "These values are gathered from the members' own records, and the series may have further members that aren't given here. A pair of members is compared in the methods that have both. The methods disagree on it if two put it in opposite orders, each by more than any stated margin, and it's otherwise too close to tell if one is within that margin. Signs are counted likewise. A percentage is null where the mean size is within the margin. Agreement between methods doesn't show that they're right.", "quantities": [{"quantity": "the barrier for one neutral atom to pass through, from where it lands on the upper face (0 where it falls into the opening; a low one can hide a deep trap, as it leaves out the energy to get away), in eV", "methods_and_checks": ["Plane-wave PAW DFT in our DFT code, on a neutral, free-standing sheet. r²SCAN+rVV10 (in TaS₂ and NbS₂, rev-vdW-DF2) relaxed the minima and paths, which the learned potential PET-MAD-S 1.6 proposed, and the other functionals are single points at its structures. The barriers are unchecked, as we found no measured one for a metal's passage through a known opening. Against related measurements, mostly on supported sheets or bulk crystals, r²SCAN+rVV10 missed two of our marks. Taking a top under the free atom's energy plus 0.3 eV as passable, it gave 4 of 5 reported outcomes (3 of them inferred with DFT's help), but not the only one that was blocked, Au at bilayer silica. For K on graphene it gave a binding 46% (0.46 eV) stronger, and a height just over 7% lower, than those on graphite, against marks of 25% and 7%. It met our marks on 6 bond lengths in graphene's holes (1.2% off on average; 4 are EXAFS fits of N-doped carbon powders) and on adatoms' sites and magnetism (5 of 6 right, but not Co's site). The search can miss a lower path or minimum. A second one, with other random starts and twice the effort, moved 5 of 58 random cases' barriers by over 0.1 eV: one down by 0.4 eV (53%), and four up by 8 to 14%. Another learned potential led DFT to a barrier over 0.1 eV lower in 2 of 27 (by 4 to 5%), and to such a deeper minimum in 1 of 28 (by 7% of its binding). Cells about twice as large moved 10 barriers by 0.05 eV on average (1.5% of their mean, but 45% of the smallest), and their binding energies by up to 7%, though the cases that depend most on the k-mesh weren't among them. In 4 cases VASP, on the same structures, differed by up to 0.02 eV in the barrier (at most 8%) and up to 0.13 eV in the binding energy (29% of that one)."], "members": [{"member": "O in place of one S of the upper face", "note": "A trap lies on the path, out of which the atom has to climb about 5.0 eV in r²SCAN+rVV10, more than the barrier from above. On the way from below the atom meets a trap, out of which it has to climb about 4.1 eV in r²SCAN+rVV10, more than the barrier from that side. In r²SCAN+rVV10 the cell's moment is 3 μB at the upper landing and 1 at the top, so the barrier assumes that the spin changes freely on the way.", "r²SCAN+rVV10": 3.1, "HSE06+rVV10": 2.97, "rev-vdW-DF2": 2.94, "RPBE": 3.14}, {"member": "no defect", "note": "A trap lies on the path, out of which the atom has to climb about 4.5 eV in r²SCAN+rVV10, more than the barrier from above. In r²SCAN+rVV10 the cell's moment is 5 μB at the upper landing and 1 at the top, so the barrier assumes that the spin changes freely on the way.", "r²SCAN+rVV10": 2.94, "HSE06+rVV10": 2.56, "rev-vdW-DF2": 2.78, "RPBE": 3.34}, {"member": "one S vacancy in the upper face", "note": "On the way from below the atom meets a trap, out of which it has to climb about 3.0 eV in r²SCAN+rVV10, more than the barrier from that side.", "r²SCAN+rVV10": 4.73, "HSE06+rVV10": 4.96, "rev-vdW-DF2": 4.34, "RPBE": 4.32}, {"member": "one W vacancy", "note": "From above the atom relaxes as far as it does from below, so no barrier was found on the way in. What holds it back is the depth of its minimum. In r²SCAN+rVV10 the opening holds the atom 12.2 eV more tightly than the perfect sheet does, so getting away costs more than passing.", "r²SCAN+rVV10": 0.0}, {"member": "two S vacancies, one in each face and as close as they can be", "r²SCAN+rVV10": 4.16, "HSE06+rVV10": 3.99, "rev-vdW-DF2": 4.15, "RPBE": 4.46}, {"member": "two neighbouring S vacancies in the upper face", "note": "On the way from below the atom meets a trap, out of which it has to climb about 2.6 eV in r²SCAN+rVV10, more than the barrier from that side.", "r²SCAN+rVV10": 4.25, "HSE06+rVV10": 4.25, "rev-vdW-DF2": 4.06, "RPBE": 4.02}, {"member": "a vacancy of one W and three of its S neighbours (cut from the upper face)", "note": "A negative barrier means that those single points put the top's structure under the landing's, so that they show no barrier at that structure. In r²SCAN+rVV10 the opening holds the atom 6.7 eV more tightly than the perfect sheet does, so getting away costs more than passing.", "r²SCAN+rVV10": 0.05, "HSE06+rVV10": 0.08, "rev-vdW-DF2": 0.02, "RPBE": -0.01}, {"member": "two neighbouring empty S columns", "note": "In r²SCAN+rVV10 the opening holds the atom 3.8 eV more tightly than the perfect sheet does, so getting away costs more than passing.", "r²SCAN+rVV10": 2.69, "HSE06+rVV10": 2.71, "rev-vdW-DF2": 2.71, "RPBE": 2.83}]}, {"quantity": "the atom's binding energy in the deepest minimum that was found at the opening with the sheet's atoms in their places, from the free atom (positive where it binds), in eV", "methods_and_checks": ["Plane-wave PAW DFT in our DFT code, on a neutral, free-standing sheet. r²SCAN+rVV10 (in TaS₂ and NbS₂, rev-vdW-DF2) relaxed the minima and paths, which the learned potential PET-MAD-S 1.6 proposed, and the other functionals are single points at its structures. The barriers are unchecked, as we found no measured one for a metal's passage through a known opening. Against related measurements, mostly on supported sheets or bulk crystals, r²SCAN+rVV10 missed two of our marks. Taking a top under the free atom's energy plus 0.3 eV as passable, it gave 4 of 5 reported outcomes (3 of them inferred with DFT's help), but not the only one that was blocked, Au at bilayer silica. For K on graphene it gave a binding 46% (0.46 eV) stronger, and a height just over 7% lower, than those on graphite, against marks of 25% and 7%. It met our marks on 6 bond lengths in graphene's holes (1.2% off on average; 4 are EXAFS fits of N-doped carbon powders) and on adatoms' sites and magnetism (5 of 6 right, but not Co's site). The search can miss a lower path or minimum. A second one, with other random starts and twice the effort, moved 5 of 58 random cases' barriers by over 0.1 eV: one down by 0.4 eV (53%), and four up by 8 to 14%. Another learned potential led DFT to a barrier over 0.1 eV lower in 2 of 27 (by 4 to 5%), and to such a deeper minimum in 1 of 28 (by 7% of its binding). Cells about twice as large moved 10 barriers by 0.05 eV on average (1.5% of their mean, but 45% of the smallest), and their binding energies by up to 7%, though the cases that depend most on the k-mesh weren't among them. In 4 cases VASP, on the same structures, differed by up to 0.02 eV in the barrier (at most 8%) and up to 0.13 eV in the binding energy (29% of that one)."], "members": [{"member": "O in place of one S of the upper face", "note": "In r²SCAN+rVV10 a minimum with an atom of the sheet out of its place lies 1.94 eV deeper.", "r²SCAN+rVV10": 2.52, "HSE06+rVV10": 2.66, "rev-vdW-DF2": 2.91, "RPBE": 1.86}, {"member": "no defect", "note": "In r²SCAN+rVV10 a minimum with an atom of the sheet out of its place lies 1.63 eV deeper.", "r²SCAN+rVV10": 2.07, "HSE06+rVV10": 2.1, "rev-vdW-DF2": 2.42, "RPBE": 1.6}, {"member": "one S vacancy in the upper face", "r²SCAN+rVV10": 5.26, "HSE06+rVV10": 5.48, "rev-vdW-DF2": 5.61, "RPBE": 4.56}, {"member": "one W vacancy", "r²SCAN+rVV10": 14.23, "HSE06+rVV10": 15.0, "rev-vdW-DF2": 14.37, "RPBE": 13.15}, {"member": "two S vacancies, one in each face and as close as they can be", "r²SCAN+rVV10": 4.9, "HSE06+rVV10": 5.14, "rev-vdW-DF2": 5.3, "RPBE": 4.23}, {"member": "two neighbouring S vacancies in the upper face", "r²SCAN+rVV10": 5.79, "HSE06+rVV10": 5.93, "rev-vdW-DF2": 6.22, "RPBE": 5.17}, {"member": "a vacancy of one W and three of its S neighbours (cut from the upper face)", "r²SCAN+rVV10": 8.79, "HSE06+rVV10": 9.05, "rev-vdW-DF2": 9.28, "RPBE": 8.33}, {"member": "two neighbouring empty S columns", "r²SCAN+rVV10": 5.84, "HSE06+rVV10": 6.11, "rev-vdW-DF2": 6.24, "RPBE": 5.12}]}]}